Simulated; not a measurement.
{"formula": "Sr2AuGa3Al4", "space_group": "P-4m2", "property": "plasma frequency and Fermi velocity", "method": {"name": "r²SCAN", "program": "The DFT code and BoltzTraP2 26.3.1", "known_error": "In our tests on 28 metals, its plasma frequencies missed the measured ones by 13% in the median and were mostly too high, most of all in the magnets Fe and FeSn, at 1.7 and 2.6 times the measured."}, "notes": ["BoltzTraP2 interpolated the bands from 1632 irreducible k-points. The sums over the Fermi surface are at 300 K, without spin–orbit coupling. The plasma frequency is Drude's, unscreened. All electrons are taken to have one mean free path λ, which isn't calculated. Correlations that make electrons heavier are left out."], "structure": {"cell": {"a": 4.355, "c": 11.093}, "sites": [["Sr", "2g", 0, 0.5, 0.2467], ["Au", "1a", 0, 0, 0], ["Ga", "1b", 0.5, 0.5, 0], ["Ga", "2g", 0, 0.5, 0.6378], ["Al", "1c", 0.5, 0.5, 0.5], ["Al", "1d", 0, 0, 0.5], ["Al", "2g", 0, 0.5, 0.8714]], "relaxed_in": "r²SCAN", "starting_structure": "a calculated one from the Alexandria database"}, "values": {"plasma_frequency_eV": 4.3, "rms_fermi_velocity_1e5_m_per_s": 7.34, "resistivity_times_mean_free_path_1e-16_ohm_m2": 21.4, "lowest_plasma_frequency_eV": 2.02, "highest_plasma_frequency_eV": 5.07, "resistivity_times_mean_free_path_along_best_axis_1e-16_ohm_m2": 16.0, "resistivity_times_mean_free_path_along_worst_axis_1e-16_ohm_m2": 64.7}, "ground_state": {"method": "r²SCAN", "program": "dft", "energy_above_hull_meV_per_atom": 30, "magnetic_order": "none"}, "notes_on_the_results": {"notes": ["The plasma frequency is 5.07 eV in the ab plane and 2.02 along c, with a root mean square of 4.30. On their own k-mesh, these sums have 0.28 states per eV and atom at the Fermi level.", "The resistivity times λ is 16.0 × 10⁻¹⁶ Ω m² in the ab plane and 64.7 along c, with a harmonic mean of 21.4."]}, "run_times": {"this_property": ["r²SCAN single point with band energies (10 atoms, 256 k-points, bands at 50 k-points): 25 s on 4 vCPUs (AMD EPYC).", "r²SCAN single point with band energies, 8 runs (10 atoms, 256 k-points): from 13 s (bands at 105 k-points) to 39 s (bands at 1,632 k-points) on 16 vCPUs (AMD EPYC), summing to 2.6 min.", "BoltzTraP2, band interpolation and Boltzmann transport, 5 runs (10 atoms): from 5 s (5 bands, 105 irreducible k-points) to 20 s (5 bands, 1,632 irreducible k-points) on 4 vCPUs, summing to 48 s.", "Together these used 47 vCPU-minutes."]}}